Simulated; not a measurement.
{"formula": "Ta12Sn3As", "space_group": "Pmmm", "property": "optical response and colour of a metal", "method": {"name": "r²SCAN", "program": "dft", "known_error": "In our tests on 21 metals, its reflectance near 633 nm missed the measured one by 4 percentage points in the median, but by 19 to 28 in copper, TiN and AuAl₂, and in an earlier test by 38 in VN."}, "notes": ["The spectrum is that of independent particles, without local fields or spin–orbit coupling. The free electrons' damping isn't calculated, but taken as 0.1 eV. The transitions between bands are smeared by 0.1 eV, and their lifetimes, which would smooth peaks and dips, are left out.", "A reflectance is a flat surface's at normal incidence, and the colour is that of its mirror reflection in daylight. They and ε are means over polarisations. The film is free-standing and has that mean ε, and the sunlight is AM1.5G. The sphere is far smaller than the wavelength, and a value for a range is a mean over photon energy.", "The lowest plasmon is taken as the first energy at which ε₁ rises through zero with an ε₂ under 2, or under 5 if that zero is sharp. The strongest peak of energy loss can lie far higher. Over 8 eV ε₁ often grazes zero, so the plasmon can be many eV wide, and another zero could have counted. Its energy hasn't been tested against measurement.", "The remaining notes are on the crystal's structure and ground state.", "r²SCAN puts grey tin, the reference for Sn, about 0.1 eV per atom too far below white tin, the metal (against the real difference in Mehl et al., arXiv:2010.07168). So a metal's formation energy can be about 0.1 eV too high for each Sn atom, as our fit to measured intermetallics also finds, with a wide scatter. That changes its energy above the hull only where elemental Sn is a competing phase."], "structure": {"cell": {"a": 5.256, "b": 5.251, "c": 10.511}, "sites": [["Ta", "2m", 0, 0.2492, 0], ["Ta", "2n", 0, 0.2522, 0.5], ["Ta", "2s", 0.5, 0, 0.1259], ["Ta", "2s", 0.5, 0, 0.3768], ["Ta", "4x", 0.2518, 0.5, 0.2569], ["Sn", "1f", 0.5, 0.5, 0], ["Sn", "2q", 0, 0, 0.2498], ["As", "1h", 0.5, 0.5, 0.5]], "relaxed_in": "r²SCAN", "starting_structure": "a calculated one, made by putting other elements into a structure from the Materials Project or the Crystallography Open Database and relaxing it with the learned potential PET-OMat"}, "values": {"unscreened_plasma_energy_of_free_electrons_eV": 3.22, "least_unscreened_plasma_energy_over_polarisations_eV": 3.15, "polarisation_of_plasmon_and_onset": "none, as they are those of the mean ε", "lowest_plasmon_eV": 19.9, "interband_onset_eV": null, "reflectance_percent": {"450 nm": 53, "550 nm": 55, "633 nm": 57, "650 nm": 57}, "permittivity_at_633_nm": {"ε1": 4.8, "ε2": 28}, "interband_ε2": {"0.5 eV": 62, "0.75 eV": 43, "1 eV": 29, "1.25 eV": 26, "1.5 eV": 30, "2 eV": 28, "3 eV": 18, "5 eV": 13}, "colour_CIELAB": {"L*": 79, "a*": 0, "b*": 2, "C*": 3}, "sunlight_absorbed_by_an_opaque_piece_percent": 43, "daylight_through_a_10_nm_film_percent": 17, "width_of_hyperbolic_range_eV": 0.0, "absorption_of_a_small_sphere_in_water_um2_per_um3": {"400 to 700 nm": 11, "700 to 1350 nm": 4.2}, "mean_interband_ε2_from_800_to_2500_nm": 35}, "ground_state": {"method": "r²SCAN", "program": "dft", "energy_above_hull_meV_per_atom": 53, "magnetic_order": "none"}, "notes_on_the_results": {"notes": ["The free electrons' plasma energy is 3.22 eV (3.2 along a, 3.2 along b and 3.3 along c). The mean ε₁ first rises through zero at 1.01 eV, but with an ε₂ of 30 that is too damped to count as a plasmon. The lowest zero that is sharp, or has little loss, is the plasmon at 19.90 eV.", "The mean ε₂ of the transitions between bands is already over 1 at 0.3 eV, the lowest energy that is looked at, so no onset is given. A clear window, in which it stays under 1 just above the plasmon, is looked for only where the plasmon lies under 5 eV.", "The absorption of a small sphere of it in water has no strong, clear peak between 0.5 and 5 eV, but rises to 41 μm² per μm³ by 5 eV. The sphere's plasmon needs ε₁ near −3.5 and a small ε₂.", "From 3.69 eV to 3.75 eV, ε₁ is negative for one polarisation and positive for another. But to count as hyperbolic it has to be larger in size than ε₂ in both, and no such range is 0.05 eV wide. Within that stretch it comes nearest at 3.72 eV, where ε is 0.45 + 19i along a, −0.49 + 19i along b and 0.11 + 18i along c."]}, "run_times": {"this_property": ["r²SCAN single point with independent-particle optics (16 atoms, 196 k-points, 98-point k-mesh for the optics, 253 bands, k·p interpolation between the k-points): 2.8 min on 4 vCPUs (AMD EPYC)."]}}